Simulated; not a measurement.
{"formula": "CaZr2TeO8", "space_group": "Cmmm", "property": "point defect", "of": {"defect": "Li on Ca's site"}, "method": {"name": "r²SCAN supercell at one k-point, searched from several starting structures in PBEsol, corrected for its size, and set against HSE06's band edges", "program": "VASP 6.6.1, with our DFT code for the band edges and the permittivity, and pydefect 0.10.1 for the correction", "known_error": "Twenty-four acceptors' levels were 0.26 eV from measured ones on average, and mostly too deep, and localised holes were up to 0.8 eV too deep; formation energies were 0.5 eV off for Schottky and Frenkel pairs, nearly all in halides, and a like calculation of neutral oxygen vacancies was 0.8 eV off."}, "notes": ["Charges from +1 to −1 were calculated, in a supercell of 48 atoms whose images lie 9.5 Å apart. There, at one mean-value k-point, away from Γ, VASP relaxed nine defect structures with PBEsol, and then, with r²SCAN, the best at each charge that the defect held. A relaxation stops, often at its first step in the second functional, once it is predicted to gain under 4 meV more in the first or 8 meV in the second, and that gain is counted. One that runs out of steps may have up to 50 meV left. The size correction (after Kumagai and Oba) uses a static permittivity of 15.9 to 19.2 by axis.", "The remaining notes are on the crystal's structure and ground state.", "The gap in r²SCAN is typically 20 to 30% too narrow, by our tests."], "caution": "Some of these results are doubtful; see the notes after them.", "structure": {"cell": {"a": 6.759, "b": 6.889, "c": 6.605}, "sites": [["Ca", "2a", 0, 0, 0], ["Zr", "4l", 0, 0.5, 0.2442], ["Te", "2d", 0, 0, 0.5], ["O", "4i", 0, 0.3204, 0], ["O", "4j", 0, 0.285, 0.5], ["O", "8o", 0.195, 0, 0.2894]], "relaxed_in": "r²SCAN", "starting_structure": "a calculated one from the Alexandria database"}, "values": {"host_band_gap_eV": 3.94, "stable_charges": [1, 0, -1], "transition_levels": [{"charges": "+1/0", "above_valence_band_eV": null, "below_conduction_band_eV": null}, {"charges": "0/-1", "above_valence_band_eV": 0.82, "below_conduction_band_eV": 3.12, "kind": "hole localised at the defect"}], "formation_energy_with_fermi_level_at_valence_band_top_eV": {"+1": 1.21, "0": 1.69, "-1": 2.5}, "formation_energy_with_fermi_level_in_mid_gap_eV": 0.53, "growth_for_these_energies": {"favours_the_defect": "most", "chemical_potentials_from_elements_at_0_K_eV": {"Li": -3.13, "Ca": -6.3}, "in_equilibrium_with": ["the phases into which the crystal would decompose, in its place", "O₂ gas at 1000 K and 1 bar", "solid ZrO₂ from the Materials Project", "solid CaZrTeO₆ from our own calculations", "solid CaTe₂O₅ from the Materials Project", "solid Li₂ZrTeO₆ from the Materials Project"]}, "unpaired_electrons": {"+1": 0, "0": 1, "-1": 0}, "capture_of_a_carrier": {"charge_before": 0, "captures": "electron", "zero_phonon_line_eV": 3.12, "relaxation_energy_eV": 1.75, "mean_phonon_energy_meV": 54, "huang_rhys_factor": 32.2, "classical_barrier_to_nonradiative_capture_eV": 0.27, "emission_peak_if_radiative_eV": 1.37, "emission_width_at_300_K_eV": 0.82}}, "ground_state": {"method": "r²SCAN", "program": "our DFT code", "energy_above_hull_meV_per_atom": 63, "magnetic_order": "none"}, "notes_on_the_results": {"notes": ["Aligned by the mean electrostatic potential, HSE06's valence-band top lies 0.80 eV below r²SCAN's, and its conduction-band bottom 0.34 eV above r²SCAN's, whose gap is 2.80 eV with the supercell's settings. These values leave out spin–orbit coupling, which hardly changes the ground state's gap. Unless it is said below, a deep level stays put while those edges move, so its depth changes by that edge's shift.", "The level (+1/0) isn't settled, since if the localised hole comes out too deep, it comes out too near the valence band. The crossing (+1/−1) doesn't depend on that, and lies 0.65 eV above the valence-band top. At the level (0/−1) the hole is localised on a pair of O that were 2.52 Å apart. Its energy is taken from the orbital that it empties, in the distorted cell with that orbital filled, since r²SCAN would spread it out, and moves with the valence-band top from r²SCAN to HSE06.", "At a charge of −1, it has 6 O at 2.11 to 2.31 Å, where Ca had 6 O at 2.21 to 2.32 Å. At a charge of +1, it has 5 O at 1.90 to 2.28 Å, where Ca had 6 O at 2.21 to 2.32 Å (of which 1 O is now 3.04 Å away), and lies 0.3 Å off the site, and two O have formed a bond of 1.53 Å. At a charge of 0 the defect has the localised hole. It is shared by two O, which close from 2.52 to 2.21 Å and hold 53% and 34% of its orbital.", "These energies put the crystal 63 meV per atom above its competing phases of other formulas, so it is taken as level with them, which narrows the chemical potentials' range or fixes them.", "At a charge of 0 the defect can capture an electron from the conduction-band bottom, which frees 3.12 eV. The atoms then move, by 3.0 amu^½ Å in mass-weighted distance, and give 1.75 eV to phonons, so the emission peaks at 1.37 eV. Of that relaxation, 0.34 eV is the correction for the cell's size, mostly for the ions' polarisation beyond it. The motion and its forces are only those within the cell. By the forces that set off that motion, the phonons' mean energy is 54 meV, and so the Huang–Rhys factor is 32. That makes the band 0.73 eV wide at half its height in the cold, and 0.82 eV at 300 K. The two states' parabolas cross 0.27 eV up, which is the classical barrier to capture without light. Any error in HSE06's gap passes into these energies. Stiff modes rule the phonons' mean energy, so the Huang–Rhys factor is a lower bound. The electron is taken from its band's edge, though by this method it first traps itself in this crystal, by 0.45 eV, which would lower the zero-phonon line by as much. In our tests in GaN, this method's emission peaks were 0.15 to 0.9 eV too low.", "By this method a hole also traps itself in the perfect crystal, by 0.57 eV, so no more than the rest of its depth binds it to the defect.", "These numbers aren't settled, and are only for information. Counted from the valence-band top, the runs put the level (+1/0) at 0.48 eV.", "O₂ is taken as no richer than at 1000 K and 1 bar, and all else is at 0 K. With the Fermi level less than 1.44 eV below the conduction-band bottom its energy is below zero, so it would form until it had pushed the Fermi level back. No growth is in equilibrium with so unstable a crystal. Its own atoms' chemical potentials are on average 0.06 eV higher than those that are used, and one element's may be many times that, which would shift the formation energies, but not the levels.", "The charge 0 is stable by only 0.17 eV, which is within this method's error, so it may not be stable at all. This Li has no valence electron left to give once the defect's charge is −1, so at +1 the further holes are on the host's atoms. Only the nearest neighbours are listed, so longer bonds may be left out. HSE06 often makes so wide a gap too narrow, by a few tenths of an eV or, in the widest, by over 2 eV, so levels may lie further from one edge or both than is given, and one just inside the true gap may be missed. The edges' error also passes into the formation energies of charged states, and of those with a shallow or localised carrier."]}, "run_times": {"this_property": ["Our DFT code, r²SCAN single point (12 atoms, 72 k-points): 8 s on 4 vCPUs (Intel Xeon).", "Our DFT code, HSE06 single point (12 atoms, 64 k-points): 36 s on 16 vCPUs (Intel Xeon).", "Our DFT code, r²SCAN single point with band energies (12 atoms, 108 k-points, bands at 4 k-points): 10 s on 4 vCPUs (Intel Xeon).", "Our DFT code, r²SCAN DFPT Γ-point phonons, permittivity and Born charges with their ground state (12 atoms, 72 k-points, further k-points of its own for the field's response): 27 s on 16 vCPUs (AMD EPYC).", "pydefect, finite-size charge corrections, 15 runs: 2 to 3 s each on 4 vCPUs (AMD EPYC), summing to 41 s.", "Its runs, timed or not, include those on the perfect crystal, and any on an element, but not those behind its hull of competing phases."]}}